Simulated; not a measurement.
{"formula": "CoAgAl2", "space_group": "P4/mmm", "property": "optical response and colour of a metal", "method": {"name": "r²SCAN", "program": "dft", "known_error": "In our tests on 21 metals, its reflectance near 633 nm missed the measured one by 4 percentage points in the median, but by 19 to 28 in copper, TiN and AuAl₂, and in an earlier test by 38 in VN."}, "notes": ["The spectrum is that of independent particles, without local fields or spin–orbit coupling. The free electrons' damping isn't calculated, but taken as 0.1 eV. The transitions between bands are smeared by 0.1 eV, and their lifetimes, which would smooth peaks and dips, are left out.", "A reflectance is a flat surface's at normal incidence, and the colour is that of its mirror reflection in daylight. They and ε are means over polarisations. The film is free-standing and has that mean ε, and the sunlight is AM1.5G. The sphere is far smaller than the wavelength, and a value for a range is a mean over photon energy.", "r²SCAN puts the filled d bands of Ag too high, so any transitions from them begin too low, in a true metal by some tenths of an eV. These are the figures of the magnetic order that is given, and can change much with that order. The plasma energy and colour can be far off if the moments are false.", "The lowest plasmon is taken as the first energy at which ε₁ rises through zero with an ε₂ under 2, or under 5 if that zero is sharp. The strongest peak of energy loss can lie far higher. Over 8 eV ε₁ often grazes zero, so the plasmon can be many eV wide, and another zero could have counted. Its energy hasn't been tested against measurement.", "The remaining notes are on the crystal's structure and ground state.", "r²SCAN puts the magnetic metals Cr, Fe and Co too low in energy beside many of their compounds, so one that has been made can seem unstable, most of all where that element is among its competing phases.", "r²SCAN can give a metal moments that are too large, or that the real one lacks, and can choose the wrong order."], "caution": "The crystal's structure or ground state is in some doubt; see the notes after the results.", "values": {"unscreened_plasma_energy_of_free_electrons_eV": 5.72, "least_unscreened_plasma_energy_over_polarisations_eV": 4.62, "polarisation_of_plasmon_and_onset": "across c", "lowest_plasmon_eV": 16.83, "interband_onset_eV": null, "reflectance_percent": {"450 nm": 45, "550 nm": 47, "633 nm": 47, "650 nm": 47}, "permittivity_at_633_nm": {"ε1": 2.0, "ε2": 16}, "interband_ε2": {"0.5 eV": 29, "0.75 eV": 21, "1 eV": 14, "1.25 eV": 15, "1.5 eV": 14, "2 eV": 16, "3 eV": 14, "5 eV": 10}, "colour_CIELAB": {"L*": 74, "a*": 0, "b*": 2, "C*": 2}, "sunlight_absorbed_by_an_opaque_piece_percent": 43, "daylight_through_a_10_nm_film_percent": 29, "width_of_hyperbolic_range_eV": 0.0, "absorption_of_a_small_sphere_in_water_um2_per_um3": {"400 to 700 nm": 15, "700 to 1350 nm": 9.0}, "mean_interband_ε2_from_800_to_2500_nm": 18}, "structure": {"cell": {"a": 2.887, "c": 6.616}, "sites": [["Co", "1a", 0, 0, 0], ["Ag", "1b", 0, 0, 0.5], ["Al", "2h", 0.5, 0.5, 0.2068]], "relaxed_in": "r²SCAN", "starting_structure": "a calculated one from the Alexandria database"}, "ground_state": {"method": "r²SCAN", "program": "dft", "energy_above_hull_meV_per_atom": 43, "magnetic_order": "antiferromagnetic", "kind_of_order_is_decided_in_this_method": false}, "notes_on_the_results": {"notes": ["The free electrons' plasma energy is 5.72 eV (6.2 across c and 4.6 along c). The plasmon is given for light polarised across c, where the crystal conducts best. That polarisation's ε₁ first rises through zero at 1.59 eV, but with an ε₂ of 9.5 that is too damped to count as a plasmon. The lowest zero that is sharp, or has little loss, is the plasmon at 16.83 eV.", "For light polarised across c, the ε₂ of the transitions between bands is already over 1 at 0.3 eV, the lowest energy that is looked at, so no onset is given. A clear window, in which it stays under 1 just above the plasmon, is looked for only where the plasmon lies under 5 eV.", "At 633 nm, by axis, ε is 3.5 + 13i across c and −1.0 + 22i along c. Depending on the polarisation, it reflects 43% across c and 56% along c, a contrast of 13 points.", "Between 0.5 and 5 eV, a small sphere of it in water absorbs with its most prominent peak at 1.46 eV, where its cross-section for each volume is 13 μm² per μm³ and ε is −2.8 + 9.0i for the polarisation that absorbs most. By 5 eV that cross-section has risen further, to 54. The sphere's plasmon needs ε₁ near −3.5 and a small ε₂.", "From 1.59 eV to 3.40 eV, ε₁ is negative for one polarisation and positive for another, and that is the widest of several such stretches. But to count as hyperbolic it has to be larger in size than ε₂ in both, and no such range is 0.05 eV wide. Within that stretch it comes nearest at 2.72 eV, where ε is 5.2 + 12i across c and −4.0 + 16i along c.", "The remaining notes are on the crystal's structure and ground state.", "The magnetic order is undecided, since the lowest states are too close to rank with confidence."]}, "run_times": {"this_property": ["r²SCAN single point with independent-particle optics (8 atoms, 1,944 k-points, 972-point k-mesh for the optics, 88 bands, k·p interpolation between the k-points, spin-polarised): 63 s on 16 vCPUs (AMD EPYC)."]}}